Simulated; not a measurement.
{"formula": "DyAg5F8", "space_group": "I-4", "property": "refractive index and optical absorption", "method": {"name": "r²SCAN by independent particles, moved to HSE06's gap, without excitons, local fields, phonons or spin–orbit coupling", "program": "our DFT code", "known_error": "We have no test with 4f electrons held in the core, and in our tests on 54 other crystals with direct gaps over 1.2 eV, it missed the refractive index measured below the gap by 3% on average."}, "notes": ["The onsets share the error of HSE06's gap. In our tests on 80 compounds of Cu or Ag, HSE06 missed the measured gap by 0.35 eV on average, and was usually too narrow.", "The remaining notes are on the crystal's structure and ground state.", "Dy is calculated as trivalent, with its 4f electrons held in the core, so their moment and levels are left out. Its PAW file is pslibrary's, regenerated with an added f projector that was set by agreement with VASP.", "r²SCAN puts Cu's and Ag's filled d levels too high, so such a compound's gap is typically 1 to 2 eV too narrow, and can close."], "caution": "Some of these results are doubtful; see the notes after them.", "structure": {"cell": {"a": 7.219, "c": 7.278}, "sites": [["Ag", "2a", 0, 0, 0], ["Ag", "8g", 0.0916, 0.2504, 0.6672], ["Dy", "2c", 0, 0.5, 0.25], ["F", "8g", 0.0491, 0.3242, 0.9924], ["F", "8g", 0.0708, 0.2098, 0.3354]], "relaxed_in": "r²SCAN", "starting_structure": "a calculated one from the Alexandria database"}, "values": {"refractive_index_at_long_wavelengths": 1.79, "electronic_permittivity": 3.19, "refractive_index_at_589_nm": 1.82, "refractive_index_at_589_nm_by_polarisation": {"across c": 1.83, "along c": 1.82}, "birefringence_at_long_wavelengths": 0.005, "birefringence_at_589_nm": 0.01, "abbe_number": null, "onset_of_direct_absorption_at_1_per_μm_eV": 3.28, "onset_above_band_gap_eV": 0.71, "onset_of_direct_absorption_at_10_per_μm_eV": 5.6, "direct_absorption_at_589_nm_per_μm": 0, "efficiency_of_an_ideal_solar_cell_0.5_μm_thick_by_direct_absorption_percent": 2.9}, "ground_state": {"method": "r²SCAN", "program": "our DFT code", "energy_above_hull_meV_per_atom": 12, "magnetic_order_without_4f_moments": "none"}, "notes_on_the_results": {"notes": ["Every transition is moved up by 1.40 eV, which makes the least direct gap 2.71 eV, as in HSE06. The band gap in HSE06 is 2.56 eV, and without phonons nothing is absorbed between the two.", "The transition across r²SCAN's least direct gap, at Γ, is forbidden or nearly so: its Kane energy 2|p|²/m is under 0.01 eV. The first transition at that point whose mean Kane energy is 1 eV or more lies 2.90 eV higher.", "Direct absorption that is under 1 per μm, but can still matter in a thick piece, begins at the least direct gap of 2.71 eV.", "Some polarisation reaches 1 per μm at 3.18 eV, and at 3.55 eV all of them do, a spread of 0.36 eV. By axis, it is first reached at 3.18 eV across c and 3.55 eV along c.", "Up to 10 eV, the mean ε₂, smoothed by 0.1 eV, has a peak of 1.7 at 6.9 eV.", "The mean index rises by 0.0312 from 656 to 486 nm, for an Abbe number of 26.4, which doesn't count, since the crystal absorbs at or near those wavelengths.", "Sunlight (AM1.5G) offers 5.4 mA/cm² above the band gap of 2.56 eV, of which a film 500 nm thick on a mirror, with no reflection at its front, absorbs 1.4 by direct transitions. With only the radiative loss of a perfect absorber with that gap, a film's efficiency would be 2.9%. That is as uncertain as the absorption near the edge.", "The shift exceeds the gap that it corrects, so the strength of the absorption near the edge is uncertain. The 4f electrons of Dy are held in the core, so every transition from or to them is missing, and the real crystal can absorb light below these onsets.", "The remaining notes are on the crystal's structure and ground state.", "The crystal's relaxation moved far from the starting structure."]}, "run_times": {"this_property": ["Our DFT code, HSE06 single point with band energies (14 atoms, 108 k-points, bands at 2 k-points): 2.0 min on 16 vCPUs (Intel Xeon).", "Our DFT code, r²SCAN single point with independent-particle optics (14 atoms, 96 k-points, 48-point k-mesh for the optics, 128 bands, k·p interpolation between the k-points): 49 s on 4 vCPUs (Intel Xeon).", "Our DFT code, r²SCAN single point with independent-particle optics (14 atoms, 96 k-points, 1 k-point for the optics, 24 empty bands): 31 s on 4 vCPUs (Intel Xeon).", "Together these used 38 vCPU-minutes."]}}